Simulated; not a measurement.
{"formula": "Cs2Rb5O2Br3", "space_group": "I4/mmm", "property": "orbital make-up of the electronic states", "method": {"name": "r²SCAN+rVV10, with Löwdin's projections of the states", "program": "our DFT code", "known_error": "In our tests on 61 crystals, our DFT code and VASP agreed within 0.05 eV on a centre and 1 point on a share nine times in ten, but another choice of orbitals often changes a share by 10 to 60% of itself, and typically moves a centre by 0.1 eV, or by 0.3 for an early metal's d and 0.7 for a metal's p."}, "notes": ["Our DFT code projects the states on free atoms' orbitals, made orthogonal by Löwdin's method, and our own script averages over energy, so counts and shares are approximate.", "A shell's centre is the mean energy of the middle 80% of its filled states, over all its element's atoms, and its marks are the means around their 10% and 90% points. Its count includes its share of the bonds, so a formally empty shell has one too.", "What a shell has below the lowest energy that is counted, as in the 2s bands of N, O and F, is left out, so its count can be short.", "Energies are from the valence-band top, and states are counted down to −12 eV, or −17 for Cs 5p and Rb 4p. A shell may have gaps between its marks, so its centre is a mean and needn't be a level. Weight in a distant band can pull a mark far out, and the centre too.", "The shares of the highest filled and the lowest empty state are means over any states that are degenerate with them. Those within 0.3 eV can differ, since a flatter band nearby can outweigh that state.", "The empty d shell of Cs isn't projected on, so the other atoms' shares take in part of that weight.", "These states are calculated without spin–orbit coupling, which would split Br 4p, Cs 5p and Rb 4p."], "caution": "Some of these results are doubtful; see the notes after them.", "values": {"filled_shells": {"Cs 5p": {"electrons_per_atom": 5.9, "centre_eV": -9.42, "lower_mark_eV": -9.6, "upper_mark_eV": -9.1}, "Rb 4p": {"electrons_per_atom": 6.0, "centre_eV": -11.61, "lower_mark_eV": -12.2, "upper_mark_eV": -11.0}, "O 2p": {"electrons_per_atom": 5.5, "centre_eV": -0.53, "lower_mark_eV": -1.0, "upper_mark_eV": -0.1}, "Br 4p": {"electrons_per_atom": 5.8, "centre_eV": -3.99, "lower_mark_eV": -4.4, "upper_mark_eV": -3.8}}, "shares_within_0.3_eV_of_the_valence_band_top_percent": {"O 2p": 91, "the rest": 9}, "shares_within_0.3_eV_of_the_conduction_band_bottom_percent": {"Br 4p": 1, "O 2p": 1, "the rest": 98}, "shares_of_the_highest_filled_state_percent": {"O 2p": 94, "the rest": 6}, "shares_of_the_lowest_empty_state_percent": {"the rest": 100}}, "structure": {"cell": {"a": 5.444, "c": 28.388}, "sites": [["Cs", "4e", 0, 0, 0.1919], ["Rb", "2a", 0, 0, 0], ["Rb", "8g", 0, 0.5, 0.093], ["O", "4e", 0, 0, 0.0969], ["Br", "2b", 0, 0, 0.5], ["Br", "4e", 0, 0, 0.3256]], "relaxed_in": "r²SCAN+rVV10", "starting_structure": "a calculated one from the Alexandria database"}, "ground_state": {"method": "r²SCAN+rVV10", "program": "our DFT code", "energy_above_hull_meV_per_atom": 10, "magnetic_order": "none"}, "notes_on_the_results": {"notes": ["The highest energy at which Cs 5p holds most of the states is −9.03 eV, and the next band begins 4.55 eV above that. The highest energy at which Rb 4p holds most of the states is −10.93 eV, and the next band begins 1.25 eV above that.", "The rest of the states lies in shells that aren't named, such as most elements' outer s, or in no orbital, as between the atoms. At the conduction-band bottom it is so large that the named shells are a poor description. Most metals' empty p shells aren't projected on, so their neighbours' counts and shares take in part of that weight.", "The remaining notes are on the crystal's structure and ground state.", "At its size, the gap in r²SCAN+rVV10 is typically 20 to 40% too narrow, by our tests, and can be under half the real one."]}, "run_times": {"this_property": ["Our DFT code, r²SCAN+rVV10 single point with density of states (12 atoms, 5×5×5 k-mesh, 11×11×11 k-mesh for the density of states): 36 s on 16 vCPUs (Intel Xeon)."]}}